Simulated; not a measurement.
{"series": "Knocking atoms off aminated monoclinic HfO₂(001), with 3.8 bridging NH₂ and 3.8 bridging OH per nm², then modified (added HF: 1 in the cell, or 0.9 per nm²), along the normal", "what_changes": "the kicked atoms", "about": "These values are gathered from the members' own records, and the series may have further members that aren't given here. A pair of members is compared in the methods that have both. The methods disagree on it if two put it in opposite orders, each by more than any stated margin, and it's otherwise too close to tell if one is within that margin. Signs are counted likewise. A percentage is null where the mean size is within the margin. Agreement between methods doesn't show that they're right.", "quantities": [{"quantity": "the least kick that takes it off, in eV", "methods_and_checks": ["Molecular dynamics in r²SCAN in VASP, on few k-points, with each threshold found to within 3%. Where surfaces are compared, each has one site, chosen for its few bonds to the host, and beside a foreign atom if any is. It needn't be the easiest site. A group's atoms all get the same velocity, and the threshold for a recoil of just one of them could be quite different. A sample was searched again in other functionals. Three thresholds in r²SCAN were checked against electron-beam damage. A threshold's largest part is the energy to free an atom, which was checked by 24 elements' cohesive energies, without zero-point or spin–orbit terms. In r²SCAN those are a mean of 0.36 eV (6%) off, and the differences between elements 0.51 eV (25%), of which 94% have the right sign. The three thresholds meet the marks that were set beforehand, and those differences miss theirs, of 20%. Neither check has a surface of this sort, so it's unchecked."], "members": [{"member": "F from atom 82, with 2 bonds to Hf", "note": "Its own record lists doubts.", "r²SCAN": 9.8}, {"member": "Hf(NH₃) from atom 70, with 6 bonds to F and O", "note": "HfFO(OH) leaves. Its own record lists doubts.", "r²SCAN": 18.9}]}, {"quantity": "the frozen removal energy, in eV", "methods_and_checks": ["In VASP, on few k-points. The energy to take the kicked atoms far away with every atom frozen, theirs and the slab's, as single points on the r²SCAN structure. The slab and the free atoms are each neutral, and each the lowest that a few starting spins led to. The other methods start from r²SCAN's electronic states, and only rVV10 has long-range dispersion. Nothing relaxes, so it's more than a desorption energy. It can't be measured."], "members": [{"member": "F from atom 82, with 2 bonds to Hf", "note": "Its own record lists doubts.", "r²SCAN": 7.45, "r²SCAN+rVV10": 7.53, "PBEsol": 7.65, "RPBE": 6.88, "HSE06": 7.19}, {"member": "Hf(NH₃) from atom 70, with 6 bonds to F and O", "note": "Its own record lists doubts.", "r²SCAN": 24.87, "r²SCAN+rVV10": 25.34, "PBEsol": 24.67, "RPBE": 22.14, "HSE06": 24.79}], "agreement": {"margin": 0.1, "all methods": {"on_each_member's_sign": {"agree": 2, "disagree": 0}, "on_each_pair's_order": {"agree": 1, "disagree": 0}}, "r²SCAN+rVV10 against r²SCAN": {"on_each_member's_sign": {"agree": 2, "disagree": 0}, "on_each_pair's_order": {"agree": 1, "disagree": 0}, "mean_difference": 0.275, "mean_absolute_difference_as_percent_of_the_mean_size": 1.7, "mean_absolute_difference_in_changes_between_members_as_percent_of_their_mean_size": 2.2}, "PBEsol against r²SCAN": {"on_each_member's_sign": {"agree": 2, "disagree": 0}, "on_each_pair's_order": {"agree": 1, "disagree": 0}, "mean_difference": 0.0, "mean_absolute_difference_as_percent_of_the_mean_size": 1.2, "mean_absolute_difference_in_changes_between_members_as_percent_of_their_mean_size": 2.3}, "RPBE against r²SCAN": {"on_each_member's_sign": {"agree": 2, "disagree": 0}, "on_each_pair's_order": {"agree": 1, "disagree": 0}, "mean_difference": -1.65, "mean_absolute_difference_as_percent_of_the_mean_size": 10.2, "mean_absolute_difference_in_changes_between_members_as_percent_of_their_mean_size": 12.4}, "HSE06 against r²SCAN": {"on_each_member's_sign": {"agree": 2, "disagree": 0}, "on_each_pair's_order": {"agree": 1, "disagree": 0}, "mean_difference": -0.17, "mean_absolute_difference_as_percent_of_the_mean_size": 1.1, "mean_absolute_difference_in_changes_between_members_as_percent_of_their_mean_size": 1.0}}}]}